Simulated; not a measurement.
{"formula": "Mn3SiC", "space_group": "Cmcm", "property": "magnetocrystalline anisotropy and orbital moments", "method": {"name": "r²SCAN with spin–orbit coupling, in the projected form, by second variation, summed by tetrahedra, without the spins' canting", "program": "dft", "known_error": "On 20 ferromagnetic metals in our tests, given their measured structures and orders, it had the measured easy direction for 16 and the anisotropy constant within a factor of two for 10, but another order can reverse its sign. r²SCAN has no unique form for spins that can tilt. On 60 random magnets with small cells, in the DFT code but with smearing, older PAW data and coarser k-meshes, the spin–orbit part in its multicollinear form, which we trust less, differed from the projected form's by a median of 21%, and had the other sign for 6."}, "notes": ["The anisotropy field is 2K/M, the magnetic hardness is √(K/μ₀M²), and the bound on the energy product is for a coercivity as large as that field.", "The anisotropy is for 0 K, and includes the dipolar energy. We haven't tested the orbital moments against measurements.", "An element's sites are numbered as they come in the structure.", "The remaining notes are on the crystal's structure and ground state.", "r²SCAN can give a metal moments that are too large, or that the real one lacks, and can choose the wrong order."], "values": {"anisotropy_constant_MJ_per_m3": 0.17, "anisotropy_energy_meV_per_magnetic_atom": 0.019, "easy_axis": "a", "hard_axis": "c", "direction_is_clear_of_the_k_point_error": true, "anisotropy_field_T": 0.26, "magnetic_hardness_parameter": 0.29, "bound_on_the_energy_product_kJ_per_m3": 277, "spin_magnetisation_T": 1.58, "orbital_moments_μB": {"spins along a": {"Mn1": 0.022, "Mn2": 0.027}, "spins along b": {"Mn1": 0.023, "Mn2": 0.022}}}, "structure": {"cell": {"a": 2.898, "b": 9.942, "c": 7.57}, "sites": [["Mn", "4c", 0, 0.0494, 0.25], ["Mn", "8f", 0, 0.3656, 0.0403], ["Si", "4c", 0, 0.7473, 0.25], ["C", "4a", 0, 0, 0]], "relaxed_in": "r²SCAN", "starting_structure": "a calculated one, made by putting other elements into a structure from the Materials Project or the Crystallography Open Database and relaxing it with the learned potential PET-OMat"}, "ground_state": {"method": "r²SCAN", "program": "dft", "energy_above_hull_meV_per_atom": 0, "magnetic_order": "ferromagnetic"}, "notes_on_the_results": {"notes": ["Spin–orbit coupling is added to the collinear state by second variation. In r²SCAN the spin moments within atomic spheres are Mn1 2.43, Mn2 2.39, Si −0.15, C −0.25 μB.", "The easiest direction is a. Spins along b cost 0.0188 meV per magnetic atom more, and along c, the hardest, 0.0552. The barrier between the first two is K = 0.166 MJ/m³, to within about 0.015 from the k-points and how they are summed.", "In meV per magnetic atom, the energy along b less that along a is made of +0.0098 from spin–orbit coupling in second variation with smearing, +0.0028 from removing the smearing and +0.0063 from the dipolar fields between the atoms (without a sample's shape). Half the change in each element's spin–orbit energy is Mn +0.0093, Si −0.0008, C +0.0000. That splits what two elements cause together equally between them, and would add up to the first part if second order were exact.", "Orbital moments are means over a site's atoms, projected on orthogonalised (Löwdin) atomic orbitals, in second variation, and positive where parallel to the atom's spin.", "The dipolar part is summed over the spin density of the run without spin–orbit coupling. It leaves out each atom's field on itself, taking an atom to be all the points that lie nearest to it. With touching spheres as the atoms, it would be +0.0047 meV per magnetic atom, in place of +0.0063.", "In its projected form, r²SCAN sees the spin density only along the direction that is being tested, so a tilt of the spins away from that direction has no exchange field. Symmetry lets the spins cant when they lie along some of these directions. The projected form leaves out the energy of that canting, which can exceed the whole anisotropy, and reverse its sign.", "The finest k-mesh has 4,320 points. The directions' energies are summed on it by tetrahedra, which have no smearing but converge more slowly with the k-mesh. The density, the spin and orbital moments and the elements' shares have a Gaussian smearing of 0.1 eV. The PAW data and the cutoff, of 528 eV, are the defaults of the DFT code."]}, "run_times": {"this_property": ["r²SCAN single point (10 atoms, 540 k-points, spin-polarised): 41 s on 4 vCPUs (Intel Xeon).", "NumPy and SciPy, dipolar sum over the spin density: 6 s on 4 vCPUs (Intel Xeon).", "r²SCAN single point with force-theorem magnetic anisotropy, continued from the converged state (10 atoms, 540 k-points, 4,320-point k-mesh for the non-self-consistent bands, spin-polarised): 8.0 min on 4 vCPUs (Intel Xeon).", "Together these used 35 vCPU-minutes."]}}